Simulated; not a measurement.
{"formula": "NaAgCu2F8", "space_group": "I-4", "property": "band gap", "method": {"name": "HSE06, without phonons or spin–orbit coupling, but for the values that name the coupling", "program": "dft", "known_error": "In our one test on a compound with trivalent Cu, Ag or Au, the mixed-valent AgO, HSE06's gap was a few tenths of an eV narrower than the measured one, though it often overstates other metals' gaps between d levels."}, "notes": ["If this gap lies between the filled and the empty d levels of Ag and Cu, HSE06 may overstate it, since in pyrite it sets such levels over 1 eV farther apart than GW does (Zhang and Jiang, 2021, Front. Chem. 9, 747972).", "Coordinates of k are in the reciprocal axes of the conventional cell."], "values": {"band_gap_eV": 1.16, "gap_type": "direct", "valence_top_at": "zone-boundary point k = (0.5, 0, 0.5)", "conduction_bottom_at": "zone-boundary point k = (0.5, 0, 0.5)", "least_direct_gap_eV": 1.16, "band_gap_with_spin_orbit_eV": 1.16}, "structure": {"cell": {"a": 5.437, "c": 10.027}, "sites": [["Na", "2a", 0, 0, 0], ["Ag", "2c", 0, 0.5, 0.25], ["Cu", "2b", 0, 0, 0.5], ["Cu", "2d", 0, 0.5, 0.75], ["F", "8g", 0.1236, 0.298, 0.4934], ["F", "8g", 0.1385, 0.7995, 0.7578]], "relaxed_in": "r²SCAN", "starting_structure": "a calculated one from the Alexandria database"}, "ground_state": {"method": "r²SCAN", "program": "dft", "energy_above_hull_meV_per_atom": 104, "band_gap_eV": 0.42, "magnetic_order": "none"}, "notes_on_the_results": {"notes": ["Spin–orbit coupling doesn't change the gap in r²SCAN on this structure, and so is taken not to change HSE06's.", "In hindsight, the test on AgO probably shows no error of HSE06's."]}, "run_times": {"this_property": ["HSE06 single point with band energies (12 atoms, 5×5×5 k-mesh, bands at 7 k-points): 18 s on 16 vCPUs (AMD EPYC).", "r²SCAN+SOC single point with band energies (12 atoms, 5×5×5 k-mesh, with a search for the band edges over many further k-points): 9 s on 16 vCPUs (AMD EPYC).", "Together these used 7.2 vCPU-minutes.", "Of these, the runs added for a study of the band edges with spin–orbit coupling (methods run: r²SCAN+SOC) used 2.4 vCPU-minutes.", "A calculation may also rest on runs that weren't added for it."]}}